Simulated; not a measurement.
{"formula": "AgCu2PSe4", "space_group": "I-42m", "property": "lattice thermal conductivity", "of": {"temperature_K": 300}, "method": {"name": "the phonons' Boltzmann equation with three-phonon, four-phonon and isotope scattering, and wave-like tunnelling between branches, on forces from r²SCAN", "program": "The DFT code, phono3py 4.13 and FourPhonon 1.3, with our own scripts for the force constants", "known_error": "In our test of r²SCAN near 300 K on 7 crystals with such strongly damped phonons, it was typically a factor of 1.4 from the measured value, and mostly too low."}, "notes": ["Ag and Cu are ordered here on sites with like surroundings, over which a real sample may mix them at random. The conductivity is the ordered model's. Scattering by disorder is left out, so the disordered alloy's may be several times lower, above all where it mixes unlike masses.", "The conductivity is a mean over directions, for the perfect lattice as it is at 0 K, whether or not that survives to this temperature.", "The force constants were fitted to the forces in 140 randomly displaced supercells, with Born charges found by perturbation theory with r²SCAN.", "The strongest bonds set the cubic forces' share, which says little of a loosely held atom.", "The carriers' medians are weighted by the heat that each mode carries, and that of the free path needn't be the product of the other two. These medians follow whichever modes still carry the heat, so more scattering can raise them.", "Branches are counted from the lowest at each wavevector.", "The phonons' mesh has 1,210 wavevectors, and a listed mode's share of the heat is that of all its equivalent wavevectors together. The modes nearest Γ also stand for the longer waves that the mesh misses, so their shares, and those of the lowest frequencies, depend on the mesh. The four-phonon rates are sampled at random, so the lifetime and share of a mode that is scattered mostly that way can be far off.", "Tunnelling between branches is in the conductivity, and is left out of the shares of the heat and of the medians.", "The grains' walls are taken to scatter every phonon. The values by axis within one grain have the bulk crystal's tunnelling.", "Wavevectors q are in the reciprocal axes of the conventional cell.", "The remaining notes are on the crystal's structure and ground state.", "r²SCAN puts Cu's and Ag's filled d levels too high, so such a compound's gap is typically 0.6 to 1.1 eV too narrow, and can close."], "caution": "Some of these results are doubtful; see the notes after them.", "structure": {"cell": {"a": 5.788, "c": 10.389}, "sites": [["Ag", "2a", 0, 0, 0], ["Cu", "4d", 0, 0.5, 0.25], ["P", "2b", 0, 0, 0.5], ["Se", "8i", 0.2214, 0.2214, 0.3693]], "relaxed_in": "r²SCAN", "starting_structure": "a calculated one from the Alexandria database"}, "values": {"conductivity_W_per_m_K": 0.65, "conductivity_by_axis_W_per_m_K": {"a": 0.73, "b": 0.73, "c": 0.49}, "isotopically_pure_conductivity_W_per_m_K": 0.65, "conductivity_in_100_nm_grains_W_per_m_K": 0.59, "conductivity_by_axis_within_one_100_nm_grain_W_per_m_K": {"a": 0.66, "b": 0.66, "c": 0.46}, "frequency_below_which_heat_is_carried_in_100_nm_grains_cm-1": {"50%": 41, "90%": 105}, "percent_of_heat_by_the_lowest_three_branches_in_100_nm_grains": 43, "lattice_thermal_diffusivity_mm2_per_s": 0.36, "isochoric_heat_capacity_MJ_per_m3_K": 1.79, "heat_carriers": {"median_free_path_nm": 4.1, "median_speed_km_per_s": 1.4, "median_lifetime_ps": 2.8, "percent_of_heat_capacity_that_carries_half_the_heat": 1.7}, "frequency_below_which_heat_is_carried_cm-1": {"50%": 38, "90%": 102}, "percent_of_heat_by_frequency_cm-1": {"0 to 20": 16, "20 to 40": 36, "40 to 60": 24, "60 to 80": 8, "80 to 100": 4, "100 to 120": 4, "120 to 140": 2, "over 140": 5}, "percent_of_heat_by_branch": {"1": 11, "2": 21, "3": 14, "4": 11, "5": 19, "6": 6, "7 to 24": 18}, "modes_that_carry_the_most_heat": [{"branch": 2, "at": "q = (1/11, 0, 0)", "equivalent_wavevectors": 4, "frequency_cm-1": 12, "speed_km_per_s": 2.3, "lifetime_ps": 32, "percent_of_heat": 4.7}, {"branch": 5, "at": "q = (1/11, 0, 1/5)", "equivalent_wavevectors": 8, "frequency_cm-1": 35, "speed_km_per_s": 3.5, "lifetime_ps": 6.6, "percent_of_heat": 4.3}, {"branch": 3, "at": "q = (1/11, 0, 0)", "equivalent_wavevectors": 4, "frequency_cm-1": 21, "speed_km_per_s": 3.6, "lifetime_ps": 9.8, "percent_of_heat": 3.5}, {"branch": 5, "at": "q = (1/11, 1/11, 1/5)", "equivalent_wavevectors": 8, "frequency_cm-1": 42, "speed_km_per_s": 3.6, "lifetime_ps": 4.7, "percent_of_heat": 2.9}, {"branch": 2, "at": "q = (1/11, 1/11, 1/5)", "equivalent_wavevectors": 8, "frequency_cm-1": 17, "speed_km_per_s": 1.6, "lifetime_ps": 22, "percent_of_heat": 2.6}, {"branch": 1, "at": "q = (1/11, 0, 1/5)", "equivalent_wavevectors": 8, "frequency_cm-1": 12, "speed_km_per_s": 1.5, "lifetime_ps": 20, "percent_of_heat": 2.3}, {"branch": 5, "at": "q = (1/11, 1/11, 0)", "equivalent_wavevectors": 4, "frequency_cm-1": 33, "speed_km_per_s": 4.0, "lifetime_ps": 5.3, "percent_of_heat": 2.0}, {"branch": 5, "at": "q = (2/11, 1/11, 0)", "equivalent_wavevectors": 8, "frequency_cm-1": 49, "speed_km_per_s": 3.8, "lifetime_ps": 3.4, "percent_of_heat": 1.9}], "heat_capacity_weighted_anharmonic_linewidth_percent_of_frequency": 6.9, "cubic_forces_at_classical_thermal_displacements_percent_of_harmonic": 24, "four_phonon_percent_of_heat_carrying_phonons_scattering": 29, "tunnelling_percent_of_conductivity": 24}, "ground_state": {"method": "r²SCAN", "program": "dft", "energy_above_hull_meV_per_atom": 0, "magnetic_order": "none"}, "notes_on_the_results": {"notes": ["The conductivity would be 46% higher without four-phonon scattering, and 2% lower in the relaxation-time approximation.", "Our own correction for the longest sound waves, which phono3py's mesh samples poorly, gives 8% of the conductivity.", "Tunnelling isn't calculated again for the mean values without four-phonon scattering, with one isotope of each element and in grains, but is held at 0.15 W/(m K).", "By the fitted force constants, the lowest optical mode at Γ is 21 cm⁻¹, moving the atoms mostly perpendicular to c, with 40% of its kinetic energy on Ag, 36% on Se and 25% on Cu; and the lowest mode of the waves that double the cell, at the zone-boundary point q = (0, 0, 1), is 32 cm⁻¹, moving the atoms mostly perpendicular to c, with 61% of its kinetic energy on Ag and 32% on Se. Under 40 cm⁻¹ the fit can be off by tens of cm⁻¹, and can hide a weak instability.", "At 300 K its phonons are strongly damped. Heat then also shifts their frequencies, which is left out, and can change the value by a third or more.", "A separate calculation of its harmonic spectrum, by frozen waves, found no imaginary mode at its own wavevectors."]}, "run_times": {"this_property": ["Drawing of randomly displaced supercells: 2 s on 4 vCPUs (Intel Xeon).", "r²SCAN single point, 103 runs: from 11 s (24 atoms, 9 k-points) to 1.9 min (40 atoms, 16 k-points) on 4 vCPUs, summing to 45 min.", "r²SCAN single point, 41 runs (40 atoms): from 10 s to 46 s (both of those: 9 k-points) on 16 vCPUs, summing to 10 min.", "r²SCAN DFPT permittivity and Born charges with their ground state (8 atoms, 245 k-points, further k-points of its own for the field's response): 48 s on 16 vCPUs (AMD EPYC).", "phono3py and FourPhonon, phonon Boltzmann transport with three-phonon scattering and randomly sampled four-phonon processes, after a fit of force constants to given forces (8 atoms, 1,210 three-phonon q-points): 2.5 min on 16 vCPUs (Intel Xeon).", "Together these used 6.7 vCPU-hours."]}}